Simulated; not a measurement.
{"formula": "Ca2Pd6InB", "space_group": "C2/m", "property": "orbital make-up of the electronic states", "method": {"name": "r²SCAN, with Löwdin's projections of the states", "program": "our DFT code", "known_error": "In our tests on 61 crystals, our DFT code and VASP agreed within 0.05 eV on a centre and 1 point on a share nine times in ten, but another choice of orbitals often changes a share by 10 to 60% of itself, and typically moves a centre by 0.1 eV, or by 0.3 for an early metal's d and 0.7 for a metal's p."}, "notes": ["Our DFT code projects the states on free atoms' orbitals, made orthogonal by Löwdin's method, and our own script averages over energy, so counts and shares are approximate.", "A shell's centre is the mean energy of the middle 80% of its filled states, over all its element's atoms, and its marks are the means around their 10% and 90% points. Its count includes its share of the bonds, so a formally empty shell has one too.", "Energies are from the Fermi level, and states are counted down to −12 eV, or −17 for In 5s, In 5p and B 2p. A shell may have gaps between its marks, so its centre is a mean and needn't be a level. Weight in a distant band can pull a mark far out, and the centre too.", "Densities of states are of both spins, and are converged to about 5%, except beside narrow peaks and in dips. Those at the Fermi level are averaged over about 0.1 eV, so beside a steep edge they take in its tail.", "The rest of the states lies in shells that aren't named, such as most elements' outer s, or in no orbital, as between the atoms. Most metals' empty p shells aren't projected on, so their neighbours' counts and shares take in part of that weight.", "The empty d shell of Ca is projected on for the shares, and not for the counts.", "The d shell of Ca is wide enough to take in part of the neighbours' states, so its weight at the Fermi level can be too high.", "These states are calculated without spin–orbit coupling, which would split In 5p."], "structure": {"cell": {"a": 9.957, "b": 5.746, "c": 7.39, "beta": 116.99}, "sites": [["Ca", "4i", 0.2722, 0, 0.8121], ["Pd", "4i", 0.2682, 0, 0.3302], ["Pd", "8j", 0.0259, 0.2409, 0.3246], ["In", "2a", 0, 0, 0], ["B", "2d", 0, 0.5, 0.5]], "relaxed_in": "r²SCAN", "starting_structure": "a calculated one from the Alexandria database"}, "values": {"filled_shells": {"Pd 4d": {"electrons_per_atom": 9.4, "centre_eV": -2.93, "lower_mark_eV": -4.8, "upper_mark_eV": -1.6}, "In 5s": {"electrons_per_atom": 1.3, "centre_eV": -6.07, "lower_mark_eV": -7.2, "upper_mark_eV": -2.2}, "In 5p": {"electrons_per_atom": 2.4, "centre_eV": -2.53, "lower_mark_eV": -4.7, "upper_mark_eV": -0.5}, "B 2p": {"electrons_per_atom": 2.4, "centre_eV": -4.6, "lower_mark_eV": -6.2, "upper_mark_eV": -0.7}}, "states_at_the_fermi_level_per_eV_per_atom": 0.34, "mean_states_per_eV_per_atom_in_ranges_from_the_fermi_level": {"−1.5 to 0 eV": 0.47, "−0.3 to 0 eV": 0.34, "0 to 0.3 eV": 0.33, "0 to 1.5 eV": 0.38}, "shares_at_the_fermi_level_percent": {"Pd 4d": 25, "In 5p": 16, "B 2p": 14, "Ca 3d": 12, "In 5s": 1, "the rest": 31}, "states_at_the_fermi_level_per_eV_per_atom_of_its_element": {"Ca 3d": 0.2, "Pd 4d": 0.14, "In 5s": 0.043, "In 5p": 0.55, "B 2p": 0.49}}, "ground_state": {"method": "r²SCAN", "program": "our DFT code", "energy_above_hull_meV_per_atom": 95, "magnetic_order": "none"}, "notes_on_the_results": {"notes": ["Within 1.5 eV of the Fermi level the density of states, per eV and atom and averaged over about 0.1 eV, is highest (1.22) at the lower end of that range. Within 1.5 eV of the Fermi level it is lowest (0.22) at −0.60 eV.", "The remaining notes are on the crystal's structure and ground state.", "The crystal's structure is within 0.1 Å of space group R-3m."]}, "run_times": {"this_property": ["Our DFT code, r²SCAN single point with density of states, 2 runs (10 atoms, 8×8×8 k-mesh, 14×14×14 k-mesh for the density of states): 51 to 84 s each on 16 vCPUs (AMD EPYC).", "Of these, the runs added for the analysis of the shells (methods run: r²SCAN) used 14 vCPU-minutes.", "Of these, the runs added for the analysis of the Fermi level (methods run: r²SCAN) used 22 vCPU-minutes.", "A calculation may also rest on runs that weren't added for it."]}}